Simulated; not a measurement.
{"material": "amorphous SiO₂/largely crystalline HfO₂ with an oxide layer of 75% Sc and 25% C", "family": "dipole layers between amorphous silica and largely crystalline hafnia", "design": {"dopant": "Sc", "codopant": "C", "share": 25}, "added_cations_1e14_per_cm2": {"C": 1.81, "Sc": 5.44}, "method": "Learned potentials made this structure. NEP89 quenched the two films, and PET-MAD relaxed them, and then, with every mass set to 25 u, melted the middle of the stack at 5000 K, held it at 3200 K for 4.5 ps, cooled it to 1400 K in 9 ps and then to 100 K, and relaxed it. r²SCAN at 500 eV (PAW, Γ point, dipole correction) then relaxed it for up to 12 steps, towards 0.12 eV/Å. Atoms tagged 0 stayed where the potentials put them, and those tagged 2 moved as one body. The undoped stacks' and crystalline oxides' values were calculated beforehand in the DFT code, with the same PAW files. A threshold shift is the vacuum step of a blank, which is the same stack with a layer of HfO₂, less this stack's. In trials with C alone, no chain of bonds joined the silica to the hafnia in 12 of 16 cells. The shift of such a cell is that of two separate faces with the oxide between them, and not of a bonded gate stack. About half of the carbon was free CO₂.", "check_against_measurements": "This method missed its check: for six elements, differences between mean shifts were 0.32 V off, where 0.25 was allowed and predicting no change gives 0.44. That supports a large change's direction, and not its size. The other quantities are unchecked. No measured shift was compared for C. Measured with Sc alone, in other stacks: −0.05 V for a whole film of its oxide, with fixed charge taken out (Adachi et al., ECS Transactions 11(4), 157, 2007).", "limits": "There is no silicon channel, gate metal or fixed charge, and the layer was put at the interface by hand. The potentials have no explicit long-range electrostatics. PET-MAD's energies favour large dipoles more than r²SCAN's do, so it probably exaggerates differences between layers. The slab's free faces can set its gap. The melt's height is fixed by an assumed volume for each oxide, which the added thickness mostly repeats.", "note": "This is one small glass. Its step scatters from glass to glass by 0.6 to 1.2 V, depending on the layer, so only the mean of many is a prediction. A state's shares are as the DFT code divides it among the atoms, and another division would give other shares.", "zero_of_the_shifts": "The blank only adds HfO₂ to HfO₂, which should shift nothing, yet its vacuum step lies 0.26 ± 0.05 V from that of the stack with no layer, for an unknown cause. So the zero of these shifts is unsure by about that much, and those from the blank were mostly more negative than the measured ones. This layer's mean shift is negative from the blank and positive from the stack with no layer, so the calculation doesn't show which way it moves a threshold.", "threshold_shift_of_all_cells_V": {"mean": -0.112, "standard_error": 0.085, "cells": 128, "mean_from_the_stack_with_no_layer": 0.152}, "r2SCAN": {"vacuum_step_hafnia_less_silica_eV": -0.647, "slab_gap_eV": 4.416, "highest_filled_state_shares": {"O": 0.93, "Si": 0.0, "Hf": 0.03, "Sc": 0.03, "C": 0.0}, "lowest_empty_state_shares": {"O": 0.45, "Si": 0.04, "Hf": 0.0, "Sc": 0.08, "C": 0.43}, "threshold_shift_V": -1.033, "largest_force_left_eV_per_angstrom": 1.241, "dopants": {"C": {"effective_coordination_number": 2.44, "oxygen_bond_angstrom": 1.215, "share_of_its_oxygens_on_Si": 0.4, "share_of_its_oxygens_on_Hf": 0.2}, "Sc": {"effective_coordination_number": 4.82, "oxygen_bond_angstrom": 2.067, "share_of_its_oxygens_on_Si": 0.42, "share_of_its_oxygens_on_Hf": 0.58}}, "Si_O_Si_bridges": 40, "oxygens_on_one_Si": 16, "O_O_bonds": 0}, "structure_from_the_learned_potentials": {"cell_angstrom": [10.5, 10.5, 29.0], "elements": "O O Si O O Si O Si Si O O O Si O O O O O O O O O O Si O O O O O Si Si O Si Si O O O O Si O O O O Si Si O Si Si Si O O Si Si O Si O O O Si O O O Si O Si O O Si O O O Si O O Hf O O O Hf O Hf O O O O O O Hf O O Hf O O O O O Hf O Hf O Hf O Hf O Hf Hf O Hf Hf Hf O Hf O O Hf O O Hf O Hf O Hf O O O O O O O O Hf Hf O Hf O O O O Hf O Hf O O O O O O O O Sc Sc C C O O Sc O Sc O O Sc O O Sc O", "tags": "101110010000011110111100011001100101111000100010100000101101001000011010121221211211122112111121122211222212222121212122112212211112111222211212111111111111111111111", "positions_angstrom": [[7.144, 7.875, 11.849], [4.267, 9.809, 8.772], [8.152, 0.458, 12.023], [6.549, 4.431, 15.752], [8.855, 4.304, 10.845], [1.011, 0.326, 6.725], [6.202, 9.382, 6.852], [5.651, 1.303, 13.404], [4.406, 6.244, 7.193], [1.91, 1.123, 5.623], [3.037, 5.492, 7.584], [6.726, 3.792, 5.164], [10.164, 8.204, 6.612], [1.255, 6.543, 9.843], [8.255, 4.388, 13.954], [4.649, 1.763, 12.231], [7.955, 2.002, 11.552], [7.624, 4.59, 7.582], [2.705, 1.055, 10.244], [4.747, 0.894, 14.67], [0.505, 2.392, 11.795], [9.578, 0.356, 12.871], [8.337, 10.475, 7.842], [10.288, 6.881, 9.154], [7.386, 8.302, 8.891], [1.995, 4.079, 9.42], [8.325, 9.884, 10.811], [5.408, 3.419, 7.446], [9.9, 5.67, 8.148], [6.931, 7.993, 13.517], [4.071, 7.687, 14.696], [10.489, 1.35, 7.43], [3.357, 1.663, 6.15], [1.853, 5.212, 10.644], [8.288, 2.269, 6.51], [0.859, 5.048, 11.879], [3.342, 5.236, 11.433], [3.074, 3.607, 13.5], [7.966, 8.322, 10.48], [9.252, 4.658, 5.66], [2.946, 2.609, 7.431], [0.332, 9.541, 5.999], [8.016, 9.018, 14.223], [2.288, 4.052, 7.759], [7.985, 3.82, 6.192], [8.599, 2.178, 9.146], [7.993, 3.085, 10.329], [4.647, 9.438, 7.231], [2.85, 10.416, 9.224], [0.233, 6.815, 5.977], [1.908, 10.267, 7.949], [6.268, 4.406, 8.435], [8.918, 1.454, 7.749], [4.84, 5.424, 5.828], [0.264, 1.482, 13.112], [10.433, 8.205, 8.226], [6.76, 0.214, 12.839], [6.53, 3.684, 9.844], [7.622, 9.087, 7.505], [9.256, 7.316, 10.341], [4.16, 0.255, 6.378], [5.475, 5.844, 8.402], [6.62, 4.131, 14.136], [4.175, 7.852, 6.984], [10.364, 5.351, 6.615], [8.543, 8.26, 6.453], [1.026, 4.237, 6.758], [3.827, 4.978, 13.035], [3.561, 6.332, 13.918], [4.233, 2.712, 5.234], [8.144, 9.376, 17.875], [5.255, 3.833, 5.849], [1.602, 8.093, 12.232], [6.677, 0.662, 23.776], [6.975, 2.471, 19.673], [6.68, 4.161, 23.786], [1.426, 0.659, 23.776], [7.99, 0.623, 19.78], [2.721, 9.402, 23.407], [2.372, 0.024, 15.928], [6.896, 5.839, 19.686], [9.447, 2.409, 22.017], [0.224, 7.662, 20.168], [2.599, 0.439, 19.268], [2.667, 7.888, 19.311], [9.118, 7.661, 23.828], [6.725, 5.908, 21.824], [4.448, 4.013, 17.997], [3.154, 5.555, 18.553], [6.722, 9.411, 21.819], [1.598, 6.085, 19.672], [0.115, 9.4, 18.062], [8.196, 5.854, 17.991], [3.351, 2.875, 19.208], [6.726, 2.418, 21.822], [9.472, 4.264, 16.338], [9.644, 4.13, 18.434], [1.474, 5.905, 21.824], [2.724, 2.405, 23.41], [6.678, 7.662, 23.777], [6.794, 9.39, 19.593], [5.622, 5.836, 18.099], [7.973, 9.408, 23.402], [4.194, 9.404, 22.017], [0.06, 0.659, 22.302], [7.974, 2.407, 23.406], [9.274, 7.459, 16.303], [7.974, 5.908, 23.409], [2.722, 5.903, 23.412], [0.059, 7.658, 22.303], [3.867, 7.655, 23.834], [8.157, 5.74, 15.897], [3.872, 4.154, 23.836], [5.701, 2.351, 18.128], [5.308, 7.656, 22.306], [0.224, 5.973, 18.254], [4.196, 5.906, 22.023], [9.425, 0.681, 18.357], [1.425, 7.655, 23.779], [0.062, 4.159, 22.307], [5.643, 4.159, 20.13], [9.438, 7.672, 18.432], [9.118, 0.656, 23.827], [9.445, 9.409, 22.011], [4.234, 7.493, 16.274], [3.866, 0.65, 23.83], [1.476, 2.415, 21.823], [5.504, 7.558, 20.112], [8.222, 4.182, 19.923], [5.534, 0.693, 20.202], [4.351, 7.436, 18.291], [5.313, 4.158, 22.31], [0.602, 4.16, 20.084], [1.595, 2.212, 19.71], [3.584, 3.146, 16.463], [4.198, 2.408, 22.023], [1.472, 9.406, 21.82], [9.122, 4.156, 23.83], [5.308, 0.656, 22.304], [7.996, 7.675, 19.837], [9.291, 9.347, 15.654], [1.429, 4.158, 23.785], [1.813, 1.073, 13.448], [9.446, 5.908, 22.02], [0.733, 9.306, 15.024], [2.816, 8.798, 14.542], [8.333, 2.496, 18.018], [7.269, 6.656, 14.338], [0.175, 0.652, 20.164], [4.402, 0.827, 18.595], [3.14, 1.924, 15.037], [1.92, 8.502, 11.222], [1.985, 9.574, 15.211], [6.668, 2.48, 14.05], [9.174, 0.761, 16.22], [8.648, 2.628, 15.557], [5.344, 8.288, 13.859], [9.849, 4.022, 12.485], [5.2, 9.398, 18.296], [0.325, 2.365, 18.177], [2.742, 2.192, 11.907], [5.46, 4.71, 13.162], [10.12, 2.524, 14.183], [1.4, 9.419, 19.7], [2.271, 8.96, 10.192]]}, "structure_after_r2SCAN": {"cell_angstrom": [10.5, 10.5, 29.0], "elements": "O O Si O O Si O Si Si O O O Si O O O O O O O O O O Si O O O O O Si Si O Si Si O O O O Si O O O O Si Si O Si Si Si O O Si Si O Si O O O Si O O O Si O Si O O Si O O O Si O O Hf O O O Hf O Hf O O O O O O Hf O O Hf O O O O O Hf O Hf O Hf O Hf O Hf Hf O Hf Hf Hf O Hf O O Hf O O Hf O Hf O Hf O O O O O O O O Hf Hf O Hf O O O O Hf O Hf O O O O O O O O Sc Sc C C O O Sc O Sc O O Sc O O Sc O", "tags": "101110010000011110111100011001100101111000100010100000101101001000011010121221211211122112111121122211222212222121212122112212211112111222211212111111111111111111111", "positions_angstrom": [[7.009, 7.633, 11.635], [4.267, 9.809, 8.772], [7.963, 0.382, 11.981], [6.407, 4.219, 15.501], [8.796, 4.259, 10.79], [1.011, 0.326, 6.725], [6.202, 9.382, 6.852], [5.553, 1.089, 13.573], [4.406, 6.244, 7.193], [1.91, 1.123, 5.623], [3.037, 5.492, 7.584], [6.726, 3.792, 5.164], [10.164, 8.204, 6.612], [1.286, 6.6, 9.759], [8.026, 4.447, 13.66], [4.223, 1.553, 12.762], [7.776, 1.907, 11.468], [7.624, 4.59, 7.582], [2.806, 1.169, 10.126], [4.923, 0.695, 15.009], [0.318, 2.345, 11.583], [9.377, 0.34, 12.849], [8.337, 10.475, 7.842], [10.288, 6.881, 9.154], [7.386, 8.302, 8.891], [1.909, 4.063, 9.37], [8.232, 9.781, 10.826], [5.408, 3.419, 7.446], [9.9, 5.67, 8.148], [6.732, 7.864, 13.255], [3.931, 7.727, 14.247], [10.489, 1.35, 7.43], [3.357, 1.663, 6.15], [1.823, 5.243, 10.536], [8.288, 2.269, 6.51], [0.836, 5.106, 11.773], [3.345, 5.306, 11.183], [2.794, 3.661, 13.154], [7.926, 8.232, 10.437], [9.252, 4.658, 5.66], [2.946, 2.609, 7.431], [0.332, 9.541, 5.999], [7.875, 8.876, 13.825], [2.288, 4.052, 7.759], [7.985, 3.82, 6.192], [8.599, 2.178, 9.146], [7.924, 3.034, 10.32], [4.647, 9.438, 7.231], [2.868, 10.441, 9.208], [0.233, 6.815, 5.977], [1.908, 10.267, 7.949], [6.268, 4.406, 8.435], [8.918, 1.454, 7.749], [4.84, 5.424, 5.828], [0.049, 1.492, 12.944], [10.433, 8.205, 8.226], [6.522, 0.119, 12.7], [6.481, 3.66, 9.83], [7.622, 9.087, 7.505], [9.255, 7.278, 10.33], [4.16, 0.255, 6.378], [5.475, 5.844, 8.402], [6.475, 3.994, 13.876], [4.175, 7.852, 6.984], [10.364, 5.351, 6.615], [8.543, 8.26, 6.453], [1.026, 4.237, 6.758], [3.688, 4.952, 12.782], [3.423, 6.314, 13.617], [4.233, 2.712, 5.234], [8.415, 9.21, 17.19], [5.255, 3.833, 5.849], [0.947, 8.349, 12.01], [7.057, 0.564, 23.103], [7.306, 2.358, 19.028], [7.06, 4.063, 23.113], [1.806, 0.561, 23.104], [8.39, 0.51, 19.118], [3.101, 9.304, 22.735], [2.249, -0.061, 15.53], [7.259, 5.776, 19.105], [9.827, 2.311, 21.344], [0.626, 7.533, 19.512], [2.988, 0.332, 18.507], [3.061, 7.786, 18.733], [9.498, 7.563, 23.156], [7.105, 5.81, 21.152], [4.891, 3.967, 17.211], [3.678, 5.476, 17.981], [7.102, 9.313, 21.146], [2.021, 5.973, 19.0], [0.403, 9.3, 17.493], [8.649, 5.772, 17.642], [3.767, 2.739, 18.413], [7.106, 2.32, 21.15], [9.396, 4.274, 15.85], [9.999, 4.077, 17.858], [1.854, 5.807, 21.152], [3.104, 2.307, 22.737], [7.058, 7.564, 23.105], [7.166, 9.313, 18.953], [6.168, 5.922, 17.301], [8.353, 9.31, 22.73], [4.574, 9.306, 21.344], [0.44, 0.561, 21.63], [8.354, 2.309, 22.734], [9.318, 7.274, 15.724], [8.354, 5.81, 22.737], [3.102, 5.805, 22.739], [0.439, 7.56, 21.631], [4.247, 7.557, 23.162], [7.958, 5.719, 15.66], [4.252, 4.056, 23.164], [6.112, 2.266, 17.401], [5.688, 7.558, 21.634], [0.66, 5.877, 17.564], [4.576, 5.808, 21.351], [9.858, 0.617, 17.745], [1.805, 7.557, 23.107], [0.443, 4.061, 21.634], [6.009, 4.1, 19.396], [9.822, 7.547, 17.852], [9.498, 0.558, 23.155], [9.825, 9.311, 21.338], [4.146, 7.59, 15.809], [4.246, 0.552, 23.157], [1.856, 2.317, 21.15], [5.887, 7.454, 19.487], [8.6, 4.037, 19.364], [5.902, 0.625, 19.486], [4.71, 7.394, 17.7], [5.693, 4.06, 21.638], [1.02, 4.068, 19.414], [2.039, 2.122, 19.014], [3.788, 3.212, 15.777], [4.578, 2.31, 21.35], [1.852, 9.308, 21.148], [9.502, 4.058, 23.158], [5.688, 0.558, 21.632], [8.392, 7.648, 19.264], [9.18, 9.22, 15.229], [1.809, 4.06, 23.112], [1.581, 1.046, 13.248], [9.826, 5.81, 21.348], [0.669, 9.148, 14.627], [2.747, 8.864, 13.995], [8.694, 2.418, 17.45], [6.868, 6.618, 14.241], [0.603, 0.577, 19.504], [4.794, 0.73, 17.766], [3.169, 1.76, 14.68], [1.577, 8.704, 11.147], [1.879, 9.515, 14.775], [6.617, 2.349, 13.86], [9.313, 0.675, 15.695], [8.534, 2.541, 15.358], [5.169, 8.306, 13.374], [9.805, 4.123, 12.421], [5.596, 9.289, 17.648], [0.696, 2.284, 17.516], [2.442, 2.207, 11.784], [5.277, 4.539, 12.948], [9.973, 2.635, 13.919], [1.798, 9.331, 19.043], [2.286, 9.1, 10.29]]}, "run_times": ["melt and quench of 2 cells with the learned potential PET-MAD, 64 runs (165 atoms): 2,082 to 5,912 s each on 4 vCPUs (AMD EPYC, Intel Xeon).", "r²SCAN relaxation, 128 runs (165 atoms): 123 to 1,053 s each on 16 vCPUs (AMD EPYC, Intel Xeon).", "HSE06 single point, 4 runs (165 atoms): 531 to 640 s each on 16 vCPUs (AMD EPYC, Intel Xeon)."]}